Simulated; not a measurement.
{"formula": "K3Al2Bi3", "space_group": "Cmcm", "property": "refractive index and optical absorption", "method": {"name": "r²SCAN+rVV10 by independent particles, moved to HSE06's gap, without excitons, local fields, phonons or spin–orbit coupling", "program": "dft", "known_error": "In our tests on 54 crystals with direct gaps over 1.2 eV, it missed the refractive index measured below the gap by 3% on average, while Abbe numbers were about a quarter too high, and absorption near the edge was often only half the measured."}, "notes": ["If p, d or f levels of Bi form a band edge, spin–orbit coupling mixes them, which can brighten a weak or forbidden transition, though not one that parity forbids, and can shrink the spread between polarisations.", "The onsets share the error of HSE06's gap. In our tests on 56 compounds of Tl, Pb or Bi, HSE06 without spin–orbit coupling missed the measured gap by 0.5 eV on average, and was usually too wide.", "Coordinates of k are in the reciprocal axes of the conventional cell.", "The remaining notes are on the crystal's structure and ground state.", "The ground state's two gaps alone don't show whether spin–orbit coupling has inverted the bands.", "Without spin–orbit coupling, the gap in r²SCAN+rVV10 of a compound of Pb, Bi or Po can be far wider than the real one, as it is in PbTe and Bi₂Te₃.", "With spin–orbit coupling a gap in r²SCAN+rVV10 is usually too narrow, unless the bands are inverted, so it needn't be nearer the real one than the gap without."], "caution": "Some of these results are doubtful; see the notes after them.", "values": {"refractive_index_at_long_wavelengths": 3.17, "electronic_permittivity": 10.0, "refractive_index_at_589_nm": 4.06, "refractive_index_at_589_nm_by_polarisation": {"along a": 3.59, "along b": 3.54, "along c": 4.95}, "birefringence_at_long_wavelengths": 0.717, "birefringence_at_589_nm": 1.408, "abbe_number": null, "onset_of_direct_absorption_at_1_per_μm_eV": 0.86, "onset_above_band_gap_eV": 0.07, "onset_of_direct_absorption_at_10_per_μm_eV": 1.81, "direct_absorption_at_589_nm_per_μm": 22, "efficiency_of_an_ideal_solar_cell_0.5_μm_thick_by_direct_absorption_percent": 23.8}, "structure": {"cell": {"a": 21.192, "b": 7.866, "c": 6.866}, "sites": [["K", "4c", 0, 0.1468, 0.25], ["K", "8g", 0.1774, 0.8221, 0.25], ["Al", "8e", 0.4177, 0, 0], ["Bi", "4c", 0, 0.6974, 0.25], ["Bi", "8g", 0.1532, 0.3071, 0.25]], "relaxed_in": "r²SCAN+rVV10", "starting_structure": "a guess, made by putting other elements into another crystal's structure, and relaxing or resizing it with learned potentials"}, "ground_state": {"method": "r²SCAN+rVV10", "program": "dft", "energy_above_hull_meV_per_atom": 0, "magnetic_order": "none"}, "notes_on_the_results": {"notes": ["Every transition is moved up by 0.22 eV, which makes the least direct gap 0.80 eV, as in HSE06. That is also its band gap.", "The transition across r²SCAN+rVV10's least direct gap, at the zone-boundary point k = (1, 0, 0), is weak: its Kane energy 2|p|²/m is 0.64 eV, as a mean over polarisations (0.00 along a, 0.00 along b and 1.9 along c). The first transition at that point whose mean Kane energy is 1 eV or more lies 1.98 eV higher.", "Some polarisation reaches 1 per μm at 0.81 eV, and at 1.48 eV all of them do, a spread of 0.67 eV. By axis, it is first reached at 1.31 eV along a, 1.48 eV along b and 0.81 eV along c.", "Up to 8 eV, the mean ε₂, smoothed by 0.1 eV, has a peak of 13 at 3.5 eV.", "Light of 589 nm lies above the direct gap, so the index there is the real part of a complex one, which we haven't tested and which can change fast with the wavelength. The mean index doesn't rise from 656 nm to 486, where it is 3.75 and 3.49, so it has no Abbe number.", "Sunlight (AM1.5G) offers 54.7 mA/cm² above the band gap of 0.80 eV, of which a film 500 nm thick on a mirror, with no reflection at its front, absorbs 50.5. With only the radiative loss of a perfect absorber with that gap, a film's efficiency would be 23.8%.", "Spin–orbit coupling, which is left out, narrows the band gap by 0.27 eV, but hardly changes the least direct one. A solar cell's efficiency could be far from this one.", "Spin–orbit coupling may invert these bands, which would make this spectrum's edge false.", "The remaining notes are on the crystal's structure and ground state.", "The crystal's relaxation began in space group P2_1/m with 16 atoms in the primitive cell, and ended within 0.03 Å of the higher symmetry of space group Cmcm.", "Learned potentials relaxed some other structures of this formula and put them higher, and DFT didn't calculate them, so one may still be lower."]}, "run_times": {"this_property": ["HSE06 single point with band energies (16 atoms, 24 k-points, bands at 5 k-points): 25 s on 32 vCPUs (AMD EPYC).", "r²SCAN+rVV10 single point with independent-particle optics (16 atoms, 72 k-points, 36-point k-mesh for the optics, 175 bands, k·p interpolation between the k-points): 26 s on 16 vCPUs (AMD EPYC).", "r²SCAN+rVV10 single point with independent-particle optics (16 atoms, 72 k-points, 1 k-point for the optics, 28 empty bands): 20 s on 16 vCPUs (AMD EPYC).", "Together these used 26 vCPU-minutes."]}}